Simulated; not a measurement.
{"formula": "Mn2TaS6", "space_group": "C2/m", "property": "band gap", "method": {"name": "HSE06, without phonons or spin–orbit coupling", "program": "dft", "known_error": "In our tests HSE06 left no gap in two magnets that are measured to have one of about 1 eV or more."}, "notes": ["The calculation keeps the crystal's symmetry, so it could miss a gap that needs orbitals or charges to order, or atoms to pair.", "The remaining notes are on the crystal's structure and ground state.", "Without a U, r²SCAN+rVV10 can turn an insulating sulfide or selenide with moments into a metal, as r²SCAN did GaV₄S₈ in our tests, though most such metals had no gap in HSE06 either.", "r²SCAN+rVV10 can give a metal moments that are too large, or that the real one lacks, and can choose the wrong order."], "caution": "The crystal's structure or ground state is in some doubt; see the notes after the results.", "structure": {"cell": {"a": 15.067, "b": 3.407, "c": 14.246, "beta": 106.65}, "sites": [["Mn", "4i", 0.3282, 0, 0.0813], ["Mn", "4i", 0.3337, 0, 0.5829], ["Ta", "4i", 0.0128, 0, 0.75], ["S", "4i", 0.1644, 0, 0.3032], ["S", "4i", 0.1713, 0, 0.0346], ["S", "4i", 0.173, 0, 0.5325], ["S", "4i", 0.1731, 0, 0.7935], ["S", "4i", 0.4951, 0, 0.1283], ["S", "4i", 0.4971, 0, 0.6212]], "relaxed_in": "r²SCAN+rVV10", "starting_structure": "a calculated one from the Alexandria database"}, "values": {"band_gap_eV": 0.0}, "ground_state": {"method": "r²SCAN+rVV10", "program": "dft", "energy_above_hull_meV_per_atom": 30, "band_gap_eV": 0.0, "band_gap_with_spin_orbit_eV": 0.0, "magnetic_order": "antiferromagnetic"}, "notes_on_the_results": {"notes": ["The remaining notes are on the crystal's structure and ground state.", "The crystal's relaxation began in space group C2/m with 9 atoms in the primitive cell, and didn't keep that symmetry.", "Against the structure on which the magnetic orders were first compared, the lowest one's relaxation strains the crystal by up to 1.8% and shifts atoms by up to 0.19 Å."]}, "run_times": {"this_property": ["HSE06 single point with band energies, 2 runs (36 atoms, 20 k-points, bands at 10 k-points, spin-polarised): 35 to 39 min each on 32 vCPUs (AMD EPYC).", "PBEsol+U single point, 6 runs (36 atoms, 5 k-points, spin-polarised): 13 to 28 s each on 4 vCPUs (AMD EPYC), summing to 2.0 min.", "PBEsol+U search for the lowest filling of the orbitals (36 atoms, 5 k-points, spin-polarised, light settings): 69 s on 4 vCPUs (AMD EPYC).", "Together these used 40 vCPU-hours."]}}